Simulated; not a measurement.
{"formula": "YSi", "space_group": "Cmcm", "property": "relaxed structure and ground state", "method": {"name": "r²SCANh", "program": "dft", "in_general": "The crystal is relaxed with density functional theory in a plane-wave PAW code, using r²SCANh, a hybrid of r²SCAN with a tenth of exact exchange, with spin. DFT starts from a learned potential's guess (PET-MAD or PET-OMat) where that lies near the starting structure, and from the starting structure too where the guess goes far. A few collinear magnetic orders are tried wherever a moment survives, and the relaxation keeps the starting symmetry unless such an order lowers it. All this is at 0 K, for perfectly ordered crystals, without zero-point energy, spin–orbit coupling, a Hubbard U or long-range dispersion forces. Here r²SCAN relaxes each crystal first and searches its magnetic orders. r²SCANh then relaxes it again on a coarser k-mesh, and its energy is corrected to the usual mesh by the change that r²SCAN shows between the two. That leaves an error of about 2 meV per atom in an insulator, and up to 20 in a metal. Where both functionals give a crystal no moments and a gap of over 0.15 eV, and r²SCAN shows that the coarser mesh displaces its structure, that is corrected in the same way."}, "notes": ["r²SCANh began from r²SCAN's result, and ran on a coarser k-mesh. Its energy is corrected to the usual mesh by the change that r²SCAN shows between the two, which in a metal leaves it uncertain by 5 to 20 meV per atom."], "structure": {"cell": {"a": 4.284, "b": 10.565, "c": 3.826}, "sites": [["Y", "4c", 0, 0.1406, 0.25], ["Si", "4c", 0, 0.4244, 0.25]], "relaxed_in": "r²SCANh", "starting_structure": "a calculated one from the Materials Project", "before_relaxation": {"space_group": "Cmcm", "cell": {"a": 4.287, "b": 10.568, "c": 3.834}, "sites": [["Y", "4c", 0, 0.1406, 0.25], ["Si", "4c", 0, 0.4245, 0.25]]}}, "values": {"volume_Å3_per_atom": 21.64, "density_g_per_cm3": 4.49, "formation_energy_eV_per_atom": -0.907, "band_gap_eV": 0.0, "magnetic_order": "none"}, "notes_on_the_results": {"notes": ["Relaxed YSi: space group Cmcm, 4 atoms in the primitive cell, 21.64 Å³ per atom, 4.49 g/cm³", "Neighbours: Y has 7 Si (4 at 2.95, 1 at 3.00 and 2 at 3.13 Å) and 6 Y (2 at 3.53 and 4 at 3.69 Å). Si has 2 Si at 2.49 Å (100° apart) and 7 Y (4 at 2.95, 1 at 3.00 and 2 at 3.13 Å).", "Formation energy: −0.907 eV per atom, from hcp Y (space group P6_3/mmc, ferromagnetic in the lowest state that our search found in r²SCANh, unlike the real metal; the moments lower it by about 75 meV per atom) and Si (space group Fd-3m).", "Magnetism: no moments. No lower state with moments came from a search in r²SCAN.", "r²SCAN had relaxed the crystal to 21.73 Å³ per atom.", "Band gap (r²SCANh): none, so it is a metal."]}, "run_times": {"this_calculation": ["r²SCAN single point, 12 runs: from 2 s (4 atoms, 120 k-points, spin-polarised) to 20 s (8 atoms, 210 k-points, spin-polarised, light settings) on 4 vCPUs, summing to 86 s.", "r²SCAN single point, 2 runs (8 atoms, spin-polarised, light settings): 5 s (256 k-points) and 7 s (192 k-points) on 16 vCPUs (AMD EPYC).", "r²SCAN relaxation (4 atoms, 448 k-points, 5 steps): 7 s on 4 vCPUs (Intel Xeon 6975P-C).", "r²SCAN relaxation (4 atoms, 2,496 k-points, 5 steps): 12 s on 16 vCPUs (Intel Xeon).", "r²SCANh relaxation (4 atoms, 256 k-points, 5 steps): 3.6 min on 16 vCPUs (AMD EPYC).", "Together these used 70 vCPU-minutes."]}}